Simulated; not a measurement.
{"formula": "CsSO3Cl", "space_group": "P2_1/c", "property": "relaxed structure and formation energy", "method": {"name": "r²SCAN", "program": "dft", "known_error": "On oxides and halides in our tests, it missed measured formation enthalpies by 0.07 eV per atom and volumes by 1% on average. Its competing phases and elements may have used any of our builds. Put on one zero, their energies agreed within 0.13 meV per atom in nine of ten, but about one magnetic run in fifty ended in another state."}, "notes": ["The hull is built from a list of measured and predicted phases of these elements, in the same method. Most of those were relaxed by a learned potential and then loosely by DFT, which in a few left the potential's cell as it was.", "A label such as O1 counts that element's sites, in the structure's order.", "Our list of phases has no other structure of this formula, so none was compared.", "The gap in r²SCAN is typically 20 to 30% too narrow, by our tests."], "structure": {"cell": {"a": 8.191, "b": 8.209, "c": 8.159, "beta": 112.58}, "sites": [["Cs", "4e", 0.2365, 0.0883, 0.2218], ["S", "4e", 0.2085, 0.5578, 0.211], ["Cl", "4e", 0.4011, 0.6985, 0.4165], ["O", "4e", 0.0887, 0.6808, 0.105], ["O", "4e", 0.1387, 0.0462, 0.8123], ["O", "4e", 0.3151, 0.0255, 0.6313]], "relaxed_in": "r²SCAN", "before_relaxation": {"source": "a guess, made by putting other elements into another crystal's structure, and relaxing or resizing it with learned potentials", "space_group": "P2_1/c", "cell": {"a": 8.433, "b": 8.166, "c": 8.27, "beta": 113.12}, "sites": [["Cs", "4e", 0.2236, 0.0931, 0.215], ["S", "4e", 0.2068, 0.566, 0.2053], ["Cl", "4e", 0.414, 0.7014, 0.3983], ["O", "4e", 0.0898, 0.6943, 0.1101], ["O", "4e", 0.1467, 0.0361, 0.8132], ["O", "4e", 0.2935, 0.022, 0.6121]]}}, "values": {"formation_energy_eV_per_atom": -1.639, "energy_above_hull_meV_per_atom": 0, "cohesive_energy_eV_per_atom": 3.88, "band_gap_eV": 4.99, "gap_is_direct": true, "least_direct_gap_eV": 4.99, "density_g_per_cm3": 3.26, "volume_Å3_per_atom": 21.11, "magnetic_order": "none", "dimensions_of_bonding": 3, "is_polar": false, "nearest_neighbours_Å": {"S–O": 1.44, "S–Cl": 2.15, "Cs–O": 3.14}, "neighbours": {"Cs": "9 O at 3.14 to 3.56 Å and 3 Cl (1 at 3.60, 1 at 3.67 and 1 at 3.72 Å) [1 more Cl at 4.02 Å]", "S": "3 O (1 at 1.44 and 2 at 1.45 Å) and 1 Cl at 2.15 Å", "Cl": "1 S at 2.15 Å and 3 Cs (1 at 3.60, 1 at 3.67 and 1 at 3.72 Å)", "O1": "1 S at 1.44 Å and 3 Cs (1 at 3.51, 1 at 3.54 and 1 at 3.56 Å)", "O2": "1 S at 1.45 Å and 3 Cs (1 at 3.14, 1 at 3.18 and 1 at 3.26 Å)", "O3": "1 S at 1.45 Å and 3 Cs (1 at 3.19, 1 at 3.37 and 1 at 3.52 Å)"}, "shortest_distances_of_other_pairs_Å": {"Cs–S": 3.86}, "lowest_mixture_of_other_formulas": [{"formula": "Cs2S2O7", "space_group": "P-1", "share_of_atoms": 0.705, "formation_energy_eV_per_atom": -1.809, "structure_is_by_analogy": true}, {"formula": "SO2Cl2", "space_group": "Fdd2", "share_of_atoms": 0.128, "formation_energy_eV_per_atom": -0.815, "structure_is_from": "the Materials Project"}, {"formula": "Cs2SCl6", "space_group": "Fm-3m", "share_of_atoms": 0.115, "formation_energy_eV_per_atom": -1.225, "structure_is_by_analogy": true}, {"formula": "CsCl3", "space_group": "Pnma", "share_of_atoms": 0.051, "formation_energy_eV_per_atom": -1.251, "structure_is_by_analogy": true}], "energy_above_that_mixture_meV_per_atom": -53}, "notes_on_the_results": {"notes": ["DFT reaches this structure both by itself and after a learned potential has taken the relaxation's first steps. No distortion of lower symmetry was looked for, except any that an order of spins or orbitals brings, so the crystal may be unstable against one.", "The formation energy is relative to bcc Cs, orthorhombic S₈, Cl₂ molecules and O₂ molecules.", "No moments survive from a start with parallel spins.", "The band gap is direct, at Γ. The valence bands are as high at a point near k = (0.2, 0, −0.5), to within 0.01 eV. Here k is in the reciprocal axes of the conventional cell."]}, "run_times": {"relaxation_and_ground_state": ["The learned potential PET-MAD, first guess at the structure, which DFT may not use (24 atoms): 14 s on 4 vCPUs (AMD EPYC).", "r²SCAN single point, 3 runs (24 atoms): from 9 s to 12 s (both of those: 3×3×3 k-mesh, spin-polarised) on 16 vCPUs (Intel Xeon), summing to 30 s.", "r²SCAN relaxation, 3 runs (24 atoms, 6 steps): from 7 s (3×3×3 k-mesh) to 22 s (16 k-points) on 16 vCPUs, summing to 43 s.", "r²SCAN single point with band energies, 2 runs (24 atoms, 3×3×3 k-mesh): 17 s (bands at 21 k-points) and 25 s (bands at 96 k-points) on 16 vCPUs (Intel Xeon).", "Together these used 32 vCPU-minutes."]}}